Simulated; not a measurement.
{"formula": "Ag5Au4Al2", "space_group": "P2/m", "property": "Bader charges", "method": {"name": "r²SCAN, with Bader's analysis of the density", "program": "our DFT code", "known_error": "In our tests on over 100 crystals, our DFT code's and VASP's mean charges of an element differed by 0.01 e in the median, and by about 0.3 e at most, in perchlorates, where our DFT code's match a calculation with all the electrons."}, "notes": ["Sites are numbered by element in the order of the structure's list, and are given only where an element's atoms differ by 0.05 e or more.", "A Bader charge is not an oxidation state: in a salt it's usually smaller, and in an alloy it also counts how the atoms share the space.", "Our own script averages the atoms' charges, and gives any maximum of the density on a bond between two like atoms of a non-metal or metalloid to those atoms.", "Electrons between the atoms, as in an electride, count as an atom's unless the density has a maximum there.", "The values leave out spin–orbit coupling."], "structure": {"cell": {"a": 7.297, "b": 2.887, "c": 9.067, "beta": 94.06}, "sites": [["Ag", "1a", 0, 0, 0], ["Ag", "2m", 0.0328, 0, 0.3277], ["Ag", "2m", 0.3255, 0, 0.8542], ["Au", "2n", 0.2769, 0.5, 0.5659], ["Au", "2n", 0.3057, 0.5, 0.1309], ["Al", "2m", 0.4176, 0, 0.3534]], "relaxed_in": "r²SCAN", "starting_structure": "a calculated one from the Alexandria database"}, "values": {"mean_charges_e": {"Ag": 0.08, "Au": -1.03, "Al": 1.86}, "charges_of_unlike_sites_e": {"Au1": -1.17, "Au2": -0.89}, "mean_basin_volumes_Å3": {"Ag": 17.7, "Au": 22.2, "Al": 6.5}}, "ground_state": {"method": "r²SCAN", "program": "our DFT code", "energy_above_hull_meV_per_atom": 42, "magnetic_order": "none"}, "run_times": {"this_property": ["Our DFT code, r²SCAN single point with Bader charges (11 atoms, 440 k-points): 18 s on 16 vCPUs (AMD EPYC)."]}}